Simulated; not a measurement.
{"formula": "Ba2Tb2Cu2Ti2O11", "space_group": "P4/mmm", "property": "band gap", "method": {"name": "HSE06, without phonons or spin–orbit coupling", "program": "our DFT code", "known_error": "In our tests on nine magnetic oxides of copper, HSE06's gap was always wider than the measured one, by 1.4 eV on average."}, "notes": ["Whether the gap is direct is judged in the zone of the magnetic cell, which is twice as large as the crystal's primitive cell and folds its bands.", "Real 4f levels can lie within the gap, and absorb light below it.", "Excitations within a partly filled d shell can absorb light far below this gap.", "The remaining notes are on the crystal's structure and ground state.", "Tb is calculated as trivalent, with its 4f electrons held in the core, so their moment and levels are left out. Its PAW file is pslibrary's, regenerated with an added f projector that was set by agreement with VASP.", "r²SCAN can choose the wrong magnetic order, or give one to a crystal that really has none."], "caution": "Some of these results are doubtful; see the notes after them.", "structure": {"cell": {"a": 3.873, "c": 15.694}, "sites": [["Ba", "2g", 0, 0, 0.2683], ["Tb", "1a", 0, 0, 0], ["Tb", "1b", 0, 0, 0.5], ["Cu", "2h", 0.5, 0.5, 0.3984], ["Ti", "2h", 0.5, 0.5, 0.125], ["O", "1c", 0.5, 0.5, 0], ["O", "2h", 0.5, 0.5, 0.2432], ["O", "4i", 0, 0.5, 0.1103], ["O", "4i", 0, 0.5, 0.4083]], "relaxed_in": "r²SCAN", "starting_structure": "a calculated one from the Materials Project"}, "values": {"band_gap_eV": 2.77, "gap_type": "indirect", "least_direct_gap_eV": 3.37, "sizes_of_the_largest_moments_within_atomic_spheres_μB": {"Cu": 0.68}}, "ground_state": {"method": "r²SCAN", "program": "our DFT code", "energy_above_hull_meV_per_atom": 38, "band_gap_eV": 0.51, "magnetic_order_without_4f_moments": "antiferromagnetic"}, "notes_on_the_results": {"notes": ["HSE06's state is the lower of two that were found with the d or f orbitals filled differently, by 18 meV per atom.", "The remaining notes are on the crystal's structure and ground state.", "Tb's filled 4f level can really lie above the anions' bands, and narrow the gap greatly. Tb₂O₃'s measured optical gap is 3.8 eV (quoted by Gillen et al., arXiv:1208.0503), while in our test HSE06 gave 5.1 with Tb's 4f shell frozen."]}, "run_times": {"this_property": ["Our DFT code, HSE06 single point with band energies, 2 runs (38 atoms, 16 k-points, bands at 3 k-points, spin-polarised): 6.8 to 8.1 min each on 32 vCPUs (AMD EPYC).", "Our DFT code, PBEsol+U single point, 2 runs (38 atoms, 9 k-points, spin-polarised): 31 to 35 s each on 4 vCPUs (AMD EPYC).", "Our DFT code, PBEsol+U search for the lowest filling of the orbitals (38 atoms, 9 k-points, spin-polarised, light settings): 29 s on 4 vCPUs (AMD EPYC).", "Together these used 8.1 vCPU-hours."]}}